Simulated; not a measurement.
{"formula": "BaAg2Cl8", "space_group": "I422", "property": "refractive index and optical absorption", "method": {"name": "r²SCAN+rVV10 by independent particles, moved to HSE06's gap, without excitons, local fields, phonons or spin–orbit coupling", "program": "dft", "known_error": "In our tests on 54 crystals with direct gaps over 1.2 eV, it missed the refractive index measured below the gap by 3% on average, while Abbe numbers were about a quarter too high, and absorption near the edge was often only half the measured."}, "notes": ["The onsets share the error of HSE06's gap. In our one test on a compound with trivalent Cu, Ag or Au, the mixed-valent AgO, HSE06's gap was a few tenths of an eV narrower than the measured one, though it often overstates other metals' gaps between d levels.", "Coordinates of k are in the reciprocal axes of the conventional cell."], "caution": "The crystal's structure or ground state is in some doubt; see the notes after the results.", "values": {"refractive_index_at_long_wavelengths": 2.21, "electronic_permittivity": 4.88, "refractive_index_at_589_nm": 2.75, "refractive_index_at_589_nm_by_polarisation": {"across c": 2.44, "along c": 3.27}, "birefringence_at_long_wavelengths": 0.275, "birefringence_at_589_nm": 0.827, "abbe_number": null, "onset_of_direct_absorption_at_1_per_μm_eV": 1.91, "onset_above_band_gap_eV": 0.28, "onset_of_direct_absorption_at_10_per_μm_eV": 2.04, "direct_absorption_at_589_nm_per_μm": 12, "efficiency_of_an_ideal_solar_cell_0.5_μm_thick_by_direct_absorption_percent": 20.8}, "structure": {"cell": {"a": 6.978, "c": 12.654}, "sites": [["Ag", "4d", 0, 0.5, 0.25], ["Ba", "2a", 0, 0, 0], ["Cl", "16k", 0.1559, 0.3185, 0.6232]], "relaxed_in": "r²SCAN+rVV10", "starting_structure": "a calculated one, made by putting other elements into a structure from the Materials Project or the Crystallography Open Database and relaxing it with the learned potential PET-OMat"}, "ground_state": {"method": "r²SCAN+rVV10", "program": "dft", "energy_above_hull_meV_per_atom": 69, "magnetic_order": "none"}, "notes_on_the_results": {"notes": ["Every transition is moved up by 0.85 eV, which makes the least direct gap 1.70 eV, as in HSE06. The band gap in HSE06 is 1.63 eV, and without phonons nothing is absorbed between the two.", "The transition across r²SCAN+rVV10's least direct gap, at the zone-boundary point k = (0.5, 0.5, 0), is forbidden or nearly so: its Kane energy 2|p|²/m is under 0.01 eV. The first transition at that point whose mean Kane energy is 1 eV or more lies 1.91 eV higher.", "The polarisations' onsets lie close together: their spread, from where one reaches 1 per μm to where all do, is 0.03 eV.", "Up to 9 eV, the mean ε₂, smoothed by 0.1 eV, has peaks of 5.8 at 2.7 eV and 6.3 at 4.1 eV.", "Light of 589 nm lies above the direct gap, so the index there is the real part of a complex one, which we haven't tested and which can change fast with the wavelength. The mean index doesn't rise from 656 nm to 486, where it is 2.77 and 2.62, so it has no Abbe number.", "Sunlight (AM1.5G) offers 24.6 mA/cm² above the band gap of 1.63 eV, of which a film 500 nm thick on a mirror, with no reflection at its front, absorbs 17.1 by direct transitions. With only the radiative loss of a perfect absorber with that gap, a film's efficiency would be 20.8%.", "In hindsight, the test on AgO probably shows no error of HSE06's.", "The remaining notes are on the crystal's structure and ground state.", "At its size, the gap in r²SCAN+rVV10 is typically 20 to 40% too narrow, by our tests, and can be under half the real one."]}, "run_times": {"this_property": ["HSE06 single point with band energies (11 atoms, 75 k-points, bands at 6 k-points): 31 s on 16 vCPUs (Intel Xeon).", "r²SCAN+rVV10 single point with independent-particle optics (11 atoms, 5×5×5 k-mesh, 113 bands, k·p interpolation between the k-points): 51 s on 4 vCPUs (AMD EPYC).", "r²SCAN+rVV10 single point with independent-particle optics (11 atoms, 5×5×5 k-mesh, 1 k-point for the optics, 23 empty bands): 56 s on 4 vCPUs (Intel Xeon).", "Together these used 15 vCPU-minutes."]}}